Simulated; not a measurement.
{"formula": "Cu2Nb8O21", "space_group": "C2/m", "property": "infrared spectrum", "method": {"name": "r²SCAN, from the harmonic vibrations at Γ and the Born charges", "program": "dft", "known_error": "In our tests of r²SCAN on 200 measured infrared and Raman lines of 41 crystals, half of the frequencies were within 1.6% and nine in ten within 7%, soft ones worst, but no intensity was compared with a measurement."}, "notes": ["By symmetry, the optical modes are 26Ag + 19Bg, seen in Raman spectra alone; and 18Au + 27Bu, seen in infrared spectra alone.", "The lines are at their harmonic, transverse frequencies. Stability away from Γ wasn't calculated. Only some are described one by one, mostly the strongest. Intensities are areas, averaged over directions and for a mole of the formula as it's written. A relative one has the largest as 100, and is null where symmetry forbids the line. Brackets give the direction of the field that is absorbed. Only the main shares of the kinetic energy are given. A line with no motion named may still stretch bonds.", "The remaining notes are on the crystal's structure and ground state.", "r²SCAN binds monovalent Cu in oxides too weakly against divalent Cu and the metal, by about 0.1 eV for each Cu atom in our test against measurement. So it makes Cu₂O unstable against CuO and Cu, though the real one is stable.", "r²SCAN puts Cu's and Ag's filled d levels too high, so such a compound's gap is typically 0.8 to 1.5 eV too narrow, and can close."], "values": {"infrared_active_lines": 45, "strongest_line_cm-1": 435, "its_intensity_km_per_mol": 5522, "total_intensity_km_per_mol": 51228, "highest_polar_longitudinal_frequency_cm-1": 978, "lines": [{"frequency_cm-1": 55, "symmetry": "Bg", "relative_intensity": null, "raman_active": true, "kinetic_energy": "Cu 95%"}, {"frequency_cm-1": 288, "symmetry": "Bu (⊥ b)", "relative_intensity": 44, "raman_active": false, "kinetic_energy": "Nb 69%, O 31%"}, {"frequency_cm-1": 328, "symmetry": "Bu (⊥ b)", "relative_intensity": 49, "raman_active": false, "kinetic_energy": "Nb 65%, O 35%"}, {"frequency_cm-1": 336, "symmetry": "Bu (⊥ b)", "relative_intensity": 64, "raman_active": false, "kinetic_energy": "O 57%, Nb 43%"}, {"frequency_cm-1": 350, "symmetry": "Bu (⊥ b)", "relative_intensity": 52, "raman_active": false, "kinetic_energy": "O 89%"}, {"frequency_cm-1": 392, "symmetry": "Au (∥ b)", "relative_intensity": 42, "raman_active": false, "kinetic_energy": "O 94%", "motion": "stretches Nb–O"}, {"frequency_cm-1": 435, "symmetry": "Bu (⊥ b)", "relative_intensity": 100, "raman_active": false, "kinetic_energy": "O 87%", "motion": "stretches Nb–O"}, {"frequency_cm-1": 463, "symmetry": "Au (∥ b)", "relative_intensity": 72, "raman_active": false, "kinetic_energy": "O 95%", "motion": "stretches Nb–O"}, {"frequency_cm-1": 585, "symmetry": "Bu (⊥ b)", "relative_intensity": 43, "raman_active": false, "kinetic_energy": "O 93%", "motion": "stretches Nb–O"}, {"frequency_cm-1": 906, "symmetry": "Bu (⊥ b)", "relative_intensity": 69, "raman_active": false, "kinetic_energy": "O 91%", "motion": "stretches Nb–O"}], "all_absorbing_lines_cm-1": [60, 85, 105, 118, 144, 149, 169, 194, 207, 214, 222, 234, 254, 262, 266, 288, 296, 297, 313, 328, 336, 336, 345, 350, 367, 387, 392, 411, 435, 448, 452, 457, 463, 467, 524, 529, 563, 585, 611, 651, 663, 728, 804, 864, 906], "their_relative_intensities": [1, 8, 3, 3, 1, 3, 18, 4, 1, 18, 6, 11, 33, 1, 7, 44, 8, 33, 25, 49, 3, 64, 11, 52, 38, 5, 42, 3, 100, 1, 3, 33, 72, 4, 23, 21, 6, 43, 8, 5, 0, 18, 13, 14, 69]}, "structure": {"cell": {"a": 10.574, "b": 6.433, "c": 10.192, "beta": 100.25}, "sites": [["Cu", "4g", 0, 0.2497, 0], ["Nb", "4i", 0.0015, 0, 0.6857], ["Nb", "4i", 0.2445, 0, 0.9353], ["Nb", "4i", 0.3008, 0, 0.2725], ["Nb", "4i", 0.3797, 0, 0.666], ["O", "2c", 0, 0, 0.5], ["O", "4i", 0.0508, 0, 0.8899], ["O", "4i", 0.2028, 0, 0.7248], ["O", "4i", 0.3368, 0, 0.4898], ["O", "4i", 0.4119, 0, 0.8909], ["O", "8j", 0.0461, 0.3144, 0.688], ["O", "8j", 0.1579, 0.1838, 0.3129], ["O", "8j", 0.2297, 0.3197, 0.8927]], "relaxed_in": "r²SCAN", "starting_structure": "a measured one from the Crystallography Open Database"}, "ground_state": {"method": "r²SCAN", "program": "dft", "energy_above_hull_meV_per_atom": 12, "magnetic_order": "none"}, "notes_on_the_results": {"notes": ["The Born charges, as means over directions and each element's atoms, are 0.85 for Cu, 6.94 for Nb and −2.73 for O."]}, "run_times": {"this_property": ["r²SCAN DFPT Γ-point phonons, permittivity and Born charges with their ground state (31 atoms, 64 k-points, 128-point k-mesh for the field's response in a reduced basis): 2.5 h on 16 vCPUs (Intel Xeon)."]}}